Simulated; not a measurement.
{"formula": "RbZnBe3F9", "space_group": "P-6c2", "property": "Seebeck coefficient against doping and temperature", "of": {"carriers": "holes"}, "method": {"name": "Boltzmann equation at a constant relaxation time, on r²SCAN's bands with spin–orbit coupling", "program": "The DFT code and BoltzTraP2 26.3.1", "known_error": "In our only tests with gaps over 1 eV in r²SCAN, on three oxides and TiCoSb, whose gaps reach 2.2 eV, it fell short of all 14 measured coefficients, typically by a third. Our checks add no k-points between the lines that a note describes, so a value can occasionally be off by several times what they show, above all where many bands cross near an edge, as in a supercell."}, "notes": ["Each mass is that of one parabolic band with as many holes and the same conductivity or Seebeck coefficient.", "While one sign of carrier conducts, the coefficient depends on how the relaxation time changes with energy, and not on its length. The second set of values has scattering in proportion to the density of states, which in doped crystals missed measurements by more, nearly always falling short, and sometimes had the wrong sign.", "Doping only moves the Fermi level in the static crystal's bands, which is crude at 10²¹ per cm³. Phonon drag and polarons are left out, and whether the crystal can be so doped or so heated isn't calculated.", "The remaining notes are on the crystal's structure and ground state.", "The gap of a halide in r²SCAN is typically 25 to 35% too narrow, by our tests."], "caution": "Some of these results are doubtful; see the notes after them.", "structure": {"cell": {"a": 6.675, "c": 9.674}, "sites": [["Rb", "2a", 0, 0, 0], ["Zn", "2c", "1/3", "2/3", 0], ["Be", "6k", 0.4561, 0.0559, 0.25], ["F", "6k", 0.4249, 0.2766, 0.25], ["F", "12l", 0.0817, 0.4213, 0.1192]], "relaxed_in": "r²SCAN", "starting_structure": "a calculated one from the Materials Project"}, "values": {"net_doping_per_cm3": [1e+18, 1e+19, 1e+20, 1e+21], "seebeck_coefficient_microvolt_per_K": {"300 K": [831, 632, 434, 232], "600 K": [849, 651, 452, 250], "900 K": [855, 656, 457, 256]}, "seebeck_coefficient_with_scattering_by_density_of_states_microvolt_per_K": {"300 K": [835, 636, 438, 238], "600 K": [853, 654, 456, 254], "900 K": [857, 658, 459, 258]}, "seebeck_coefficient_by_axis_microvolt_per_K": {"a": {"300 K": [780, 582, 383, 181], "600 K": [815, 616, 418, 216], "900 K": [830, 632, 433, 231]}, "c": {"300 K": [834, 636, 437, 235], "600 K": [851, 652, 454, 252], "900 K": [null, null, null, null]}}, "conductivity_over_relaxation_time_1e18_per_ohm_m_s": {"300 K": [0.0015, 0.015, 0.15, 1.4], "600 K": [0.00097, 0.0097, 0.097, 0.93], "900 K": [null, null, null, null]}, "conductivity_over_relaxation_time_by_axis_1e18_per_ohm_m_s": {"a": {"300 K": [0.00014, 0.0014, 0.014, 0.12], "600 K": [6.6e-05, 0.00066, 0.0065, 0.06], "900 K": [4.1e-05, 0.00041, 0.0041, 0.038]}, "c": {"300 K": [0.0042, 0.042, 0.42, 4.1], "600 K": [0.0028, 0.028, 0.28, 2.7], "900 K": [null, null, null, null]}}, "fermi_level_below_the_valence_band_top_eV": {"300 K": [-0.21, -0.15, -0.09, -0.03], "600 K": [-0.45, -0.33, -0.21, -0.09], "900 K": [-0.7, -0.52, -0.34, -0.16]}, "conductivity_mass_in_electron_masses": {"300 K": [19, 19, 19, 19], "600 K": [29, 29, 29, 30], "900 K": [null, null, null, null]}, "seebeck_mass_in_electron_masses": {"300 K": [14, 14, 14, 13], "600 K": [7.9, 7.9, 7.8, 7.3], "900 K": [5.5, 5.5, 5.4, 5.1]}, "highest_power_factor_over_relaxation_time_1e10_W_per_m_K2_s": {"300 K": 7.8, "600 K": 5.8, "900 K": null}, "doping_at_that_power_factor_per_cm3": {"300 K": 1e+21, "600 K": 1e+21, "900 K": null}, "seebeck_coefficient_at_that_power_factor_microvolt_per_K": {"300 K": 232, "600 K": 250, "900 K": null}, "gap_of_these_bands_eV": 7.03}, "ground_state": {"method": "r²SCAN", "program": "dft", "energy_above_hull_meV_per_atom": 0, "magnetic_order": "none"}, "notes_on_the_results": {"notes": ["The holes are so heavy that they may hop rather than move in bands, which the calculation assumes.", "The bands have a gap of 7.03 eV, against a gap of 7.03 eV without spin–orbit coupling.", "Within 0.3 eV of their top, the valence bands have maxima at M (one valley), at K (one valley, 0.01 eV lower) and at H (one valley, shared by 2 bands, 0.09 eV lower). Valleys with a barrier of under 15 meV between them count as one. Where two bands cross, the interpolation can make the crossing look like a valley.", "The sums count the calculated bands' states within 1.2 eV of the band edges, with BoltzTraP2's limit on the Fermi function's argument (fd._FD_XMAX) set to 60. For the second set, our script finds the mean squared velocity at each energy in bins of 0.005 meV, on up to eight randomly shifted k-meshes.", "BoltzTraP2 interpolated the bands from 99 k-points that symmetry leaves distinct, and misses further points near the edges by about 1 meV. The crystal's lattice planes lie up to 9.7 Å apart, so each k-point near a band edge was put on a line of 16 across the zone, at right angles to those planes. As a check, the sums were repeated with lines of half as many, and with a Fourier series that is smoother from one line to the next, each time with other random shifts. That changes the given tables of Seebeck coefficients and conductivities by 5% or less, with a coefficient's size taken as at least 86 μV/K and at most 500. Any that it changes by over 5%, or doesn't give, is null, as is an axis's coefficient wherever its conductivity is. So is any mass or power factor that rests on one, or itself changes by over 10%, or whose best doping isn't settled.", "The values without an axis are for grains of all orientations side by side. It can conduct under 5% as well in the plane of a and b as it does at best, so the coefficient there is of little use.", "The highest power factor is sought among the dopings of 10¹⁷ to 10²¹ per cm³ that give the coefficient the carriers' own sign, and leave the Fermi level within 0.5 eV of the gap. At 300 and 600 K it is still rising at one of those limits."]}, "run_times": {"this_property": ["r²SCAN+SOC single point with band energies, 2 runs (28 atoms, 48 k-points): 46 s (bands at 21 k-points) and 85 s (bands at 57 k-points) on 16 vCPUs (Intel Xeon).", "r²SCAN+SOC single point with band energies (28 atoms, 48 k-points, bands at 63 k-points): 3.8 min on 16 vCPUs (Intel Xeon).", "BoltzTraP2, band interpolation and Boltzmann transport, 3 runs (28 atoms, 32 bands): from 25 s (99 irreducible k-points) to 27 s (55 irreducible k-points) on 4 vCPUs (AMD EPYC), summing to 78 s.", "BoltzTraP2, band interpolation and search for valleys (28 atoms, 32 bands, 42 irreducible k-points): 2 s on 4 vCPUs (Intel Xeon).", "Together these used 1.7 vCPU-hours."]}}